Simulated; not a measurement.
{"formula": "CsKCd2P2", "space_group": "P-3m1", "property": "effective masses", "method": {"name": "r²SCAN+rVV10 without spin–orbit coupling or phonons, as the bare bands' conductivity masses, averaged over each edge's carriers at 300 K", "program": "The DFT code and BoltzTraP2 26.3.1", "known_error": "In our tests against HSE06 with spin–orbit coupling, r²SCAN's mean masses were 8% off for the electrons of 12 semiconductors and 13% off for the holes of nine, which were mostly too light."}, "notes": ["A carrier's mass is the harmonic mean over directions.", "The distance to the next band is the least at one k-point, among the states within 0.1 eV of the edge.", "Spin–orbit coupling splits a degenerate valence top, and can make the holes' density-of-states mass lighter."], "caution": "The crystal's structure or ground state is in some doubt; see the notes after the results.", "structure": {"cell": {"a": 4.398, "c": 10.568}, "sites": [["Cs", "1a", 0, 0, 0], ["K", "1b", 0, 0, 0.5], ["Cd", "2d", "1/3", "2/3", 0.2716], ["P", "2d", "1/3", "2/3", 0.731]], "relaxed_in": "r²SCAN+rVV10", "starting_structure": "a calculated one from the Alexandria database"}, "values": {"electron_mass_mₑ": 0.1, "electron_masses_by_direction_mₑ": {"in the ab plane": 0.074, "along c": 0.36}, "electron_density_of_states_mass_mₑ": 0.12, "effective_density_of_conduction_states_at_300_K_per_cm3": 1e+18, "conduction_bottom_at": "Γ", "distance_to_the_next_conduction_band_eV": 0.52, "hole_mass_mₑ": 0.41, "hole_masses_by_direction_mₑ": {"in the ab plane": 0.28, "along c": 7.0}, "hole_density_of_states_mass_mₑ": 1.1, "effective_density_of_valence_states_at_300_K_per_cm3": 2.8e+19, "valence_top_at": "Γ", "distance_to_the_next_valence_band_eV": 0.0}, "ground_state": {"method": "r²SCAN+rVV10", "program": "dft", "energy_above_hull_meV_per_atom": 21, "magnetic_order": "none"}, "notes_on_the_results": {"notes": ["Two bands meet at the valence top, to within 5 meV.", "The remaining notes are on the crystal's structure and ground state.", "At its size, the gap in r²SCAN+rVV10 is typically 20 to 40% too narrow, by our tests, and can be under half the real one."]}, "run_times": {"this_property": ["r²SCAN+rVV10 single point with band energies, 3 runs (6 atoms, 144 k-points): from 11 s (bands at 50 k-points) to 17 s (bands at 101 k-points) on 4 vCPUs (Intel Xeon), summing to 40 s.", "r²SCAN+rVV10 single point with band energies, 3 runs (6 atoms, 144 k-points): from 8 s (bands at 144 k-points) to 11 s (bands at 320 k-points) on 16 vCPUs (Intel Xeon), summing to 28 s.", "BoltzTraP2, band interpolation and Boltzmann transport (6 atoms, 5 bands, 346 irreducible k-points): 24 s on 4 vCPUs (AMD EPYC).", "Together these used 12 vCPU-minutes."]}}